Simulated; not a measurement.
{"series": "Ions by the loss of X from As(SiMe3)X2, in the gas", "what_changes": "the ligand X", "about": "These values are gathered from the members' own records, and the series may have further members that aren't given here. A pair of members is compared in the methods that have both. The methods disagree on it if two put it in opposite orders, each by more than any stated margin, and it's otherwise too close to tell if one is within that margin. Signs are counted likewise. A percentage is null where the mean size is within the margin. Agreement between methods doesn't show that they're right.", "quantities": [{"quantity": "the threshold at 0 K of dissociative attachment, with the electron on what is lost, in eV", "methods_and_checks": ["A threshold is the least energy that an electron has to bring for the parts at rest, with no barrier or resonance calculated, and a negative one means that the step gives out energy. Single points in PySCF, in a triple-zeta basis with diffuse functions (quadruple zeta for CCSD(T)), on ωB97X-D3(BJ) structures, with a shared spin–orbit shift and, unless the value is vertical, zero-point energy. A member may never have been made. Each ion has the lowest form that any start reached. Other isomers weren't searched for, and may lie lower. Thresholds of attachment aren't checked against measurements."], "members": [{"member": "e⁻ + AsH2(SiMe3) → AsH(SiMe3) + H⁻ (X = H)", "ωB97M-V": 2.34, "PBE0-D3(BJ)": 2.44, "r²SCAN-D4": 2.37, "B2GP-PLYP-D3(BJ)": 2.52, "CCSD(T)": 2.39}, {"member": "e⁻ + AsMe2(SiMe3) → AsMe(SiMe3) + CH3⁻ (X = Me)", "ωB97M-V": 2.62, "PBE0-D3(BJ)": 2.7, "r²SCAN-D4": 2.58, "B2GP-PLYP-D3(BJ)": 2.66, "CCSD(T)": 2.62}, {"member": "e⁻ + As(SiMe3)Cl2 → As(SiMe3)Cl + Cl⁻ (X = Cl)", "ωB97M-V": -0.34, "PBE0-D3(BJ)": -0.27, "r²SCAN-D4": -0.33, "B2GP-PLYP-D3(BJ)": -0.3, "CCSD(T)": -0.32}], "agreement": {"margin": 0.05, "all methods": {"on_each_member's_sign": {"agree": 3, "disagree": 0}, "on_each_pair's_order": {"agree": 3, "disagree": 0}}, "PBE0-D3(BJ) against ωB97M-V": {"on_each_member's_sign": {"agree": 3, "disagree": 0}, "on_each_pair's_order": {"agree": 3, "disagree": 0}, "mean_difference": 0.0833, "mean_absolute_difference_as_percent_of_the_mean_size": 4.7, "mean_absolute_difference_in_changes_between_members_as_percent_of_their_mean_size": 1.0}, "r²SCAN-D4 against ωB97M-V": {"on_each_member's_sign": {"agree": 3, "disagree": 0}, "on_each_pair's_order": {"agree": 3, "disagree": 0}, "mean_difference": 0.0, "mean_absolute_difference_as_percent_of_the_mean_size": 1.5, "mean_absolute_difference_in_changes_between_members_as_percent_of_their_mean_size": 2.4}, "B2GP-PLYP-D3(BJ) against ωB97M-V": {"on_each_member's_sign": {"agree": 3, "disagree": 0}, "on_each_pair's_order": {"agree": 3, "disagree": 0}, "mean_difference": 0.0867, "mean_absolute_difference_as_percent_of_the_mean_size": 4.9, "mean_absolute_difference_in_changes_between_members_as_percent_of_their_mean_size": 4.7}, "CCSD(T) against ωB97M-V": {"on_each_member's_sign": {"agree": 3, "disagree": 0}, "on_each_pair's_order": {"agree": 3, "disagree": 0}, "mean_difference": 0.0233, "mean_absolute_difference_as_percent_of_the_mean_size": 1.3, "mean_absolute_difference_in_changes_between_members_as_percent_of_their_mean_size": 1.7}}}, {"quantity": "the threshold at 0 K of dissociative ionisation, in eV", "methods_and_checks": ["A threshold is the least energy that an electron has to bring for the parts at rest, with no barrier or resonance calculated, and a negative one means that the step gives out energy. Single points in PySCF, in a triple-zeta basis with diffuse functions (quadruple zeta for CCSD(T)), on ωB97X-D3(BJ) structures, with a shared spin–orbit shift and, unless the value is vertical, zero-point energy. A member may never have been made. Each ion has the lowest form that any start reached. Other isomers weren't searched for, and may lie lower. The check that follows covers only the members that are marked as within it. On 16 measured thresholds of dissociative ionisation (of halomethanes, three hydrides and three carbonyls), ωB97M-V is off by a mean of 0.25 eV (2.1%), which passes the limit of 3% that was set beforehand, as do its trends."], "members": [{"member": "e⁻ + AsH2(SiMe3) → AsH(SiMe3)⁺ (rearranged) + H + 2 e⁻ (X = H)", "note": "AsH(SiMe3)⁺ has 1 new As–C contact at a bonding distance (2.06 Å). So this value isn't comparable with an intact ion's.", "ωB97M-V": 10.45, "PBE0-D3(BJ)": 10.36, "r²SCAN-D4": 10.45, "B2GP-PLYP-D3(BJ)": 10.45, "CCSD(T)": 10.61}, {"member": "e⁻ + AsMe2(SiMe3) → AsMe(SiMe3)⁺ (rearranged) + CH3 + 2 e⁻ (X = Me)", "note": "AsMe(SiMe3)⁺ has 1 new As–C contact at a bonding distance (2.08 Å). So this value isn't comparable with an intact ion's.", "ωB97M-V": 9.85, "PBE0-D3(BJ)": 9.78, "r²SCAN-D4": 9.65, "B2GP-PLYP-D3(BJ)": 9.84, "CCSD(T)": 9.98}, {"member": "e⁻ + As(SiMe3)Cl2 → As(SiMe3)Cl⁺ (rearranged) + Cl + 2 e⁻ (X = Cl)", "note": "As(SiMe3)Cl⁺ has 1 stretched or broken As–Si bond (3.61 Å) and 1 new Si–Cl contact at a bonding distance (2.30 Å). So this value isn't comparable with an intact ion's.", "ωB97M-V": 10.97, "PBE0-D3(BJ)": 11.07, "r²SCAN-D4": 11.08, "B2GP-PLYP-D3(BJ)": 10.96, "CCSD(T)": 11.01}], "agreement": {"margin": 0.05, "all methods": {"on_each_member's_sign": {"agree": 3, "disagree": 0}, "on_each_pair's_order": {"agree": 3, "disagree": 0}}, "PBE0-D3(BJ) against ωB97M-V": {"on_each_member's_sign": {"agree": 3, "disagree": 0}, "on_each_pair's_order": {"agree": 3, "disagree": 0}, "mean_difference": -0.02, "mean_absolute_difference_as_percent_of_the_mean_size": 0.8, "mean_absolute_difference_in_changes_between_members_as_percent_of_their_mean_size": 17.0}, "r²SCAN-D4 against ωB97M-V": {"on_each_member's_sign": {"agree": 3, "disagree": 0}, "on_each_pair's_order": {"agree": 3, "disagree": 0}, "mean_difference": -0.03, "mean_absolute_difference_as_percent_of_the_mean_size": 1.0, "mean_absolute_difference_in_changes_between_members_as_percent_of_their_mean_size": 27.7}, "B2GP-PLYP-D3(BJ) against ωB97M-V": {"on_each_member's_sign": {"agree": 3, "disagree": 0}, "on_each_pair's_order": {"agree": 3, "disagree": 0}, "mean_difference": -0.00667, "mean_absolute_difference_as_percent_of_the_mean_size": 0.1, "mean_absolute_difference_in_changes_between_members_as_percent_of_their_mean_size": 0.9}, "CCSD(T) against ωB97M-V": {"on_each_member's_sign": {"agree": 3, "disagree": 0}, "on_each_pair's_order": {"agree": 3, "disagree": 0}, "mean_difference": 0.11, "mean_absolute_difference_as_percent_of_the_mean_size": 1.1, "mean_absolute_difference_in_changes_between_members_as_percent_of_their_mean_size": 10.7}}}, {"quantity": "the threshold at 0 K of dissociative attachment, with the electron on what remains, in eV", "methods_and_checks": ["A threshold is the least energy that an electron has to bring for the parts at rest, with no barrier or resonance calculated, and a negative one means that the step gives out energy. Single points in PySCF, in a triple-zeta basis with diffuse functions (quadruple zeta for CCSD(T)), on ωB97X-D3(BJ) structures, with a shared spin–orbit shift and, unless the value is vertical, zero-point energy. A member may never have been made. Each ion has the lowest form that any start reached. Other isomers weren't searched for, and may lie lower. Thresholds of attachment aren't checked against measurements."], "members": [{"member": "e⁻ + AsH2(SiMe3) → AsH(SiMe3)⁻ + H (X = H)", "ωB97M-V": 1.55, "PBE0-D3(BJ)": 1.54, "r²SCAN-D4": 1.54, "B2GP-PLYP-D3(BJ)": 1.52, "CCSD(T)": 1.48}, {"member": "e⁻ + AsMe2(SiMe3) → AsMe(SiMe3)⁻ + CH3 (X = Me)", "ωB97M-V": 1.4, "PBE0-D3(BJ)": 1.43, "r²SCAN-D4": 1.22, "B2GP-PLYP-D3(BJ)": 1.37, "CCSD(T)": 1.3}, {"member": "e⁻ + As(SiMe3)Cl2 → As(SiMe3)Cl⁻ + Cl (X = Cl)", "ωB97M-V": 1.49, "PBE0-D3(BJ)": 1.59, "r²SCAN-D4": 1.57, "B2GP-PLYP-D3(BJ)": 1.49, "CCSD(T)": 1.36}], "agreement": {"margin": 0.05, "all methods": {"on_each_member's_sign": {"agree": 3, "disagree": 0}, "on_each_pair's_order": {"agree": 2, "disagree": 0, "too_close_to_tell": 1}}, "PBE0-D3(BJ) against ωB97M-V": {"on_each_member's_sign": {"agree": 3, "disagree": 0}, "on_each_pair's_order": {"agree": 2, "disagree": 0, "too_close_to_tell": 1}, "mean_difference": 0.04, "mean_absolute_difference_as_percent_of_the_mean_size": 3.2, "mean_absolute_difference_in_changes_between_members_as_percent_of_their_mean_size": 73.3}, "r²SCAN-D4 against ωB97M-V": {"on_each_member's_sign": {"agree": 3, "disagree": 0}, "on_each_pair's_order": {"agree": 2, "disagree": 0, "too_close_to_tell": 1}, "mean_difference": -0.0367, "mean_absolute_difference_as_percent_of_the_mean_size": 6.1, "mean_absolute_difference_in_changes_between_members_as_percent_of_their_mean_size": 173.3}, "B2GP-PLYP-D3(BJ) against ωB97M-V": {"on_each_member's_sign": {"agree": 3, "disagree": 0}, "on_each_pair's_order": {"agree": 2, "disagree": 0, "too_close_to_tell": 1}, "mean_difference": -0.02, "mean_absolute_difference_as_percent_of_the_mean_size": 1.4, "mean_absolute_difference_in_changes_between_members_as_percent_of_their_mean_size": 20.0}, "CCSD(T) against ωB97M-V": {"on_each_member's_sign": {"agree": 3, "disagree": 0}, "on_each_pair's_order": {"agree": 3, "disagree": 0}, "mean_difference": -0.1, "mean_absolute_difference_as_percent_of_the_mean_size": 6.8, "mean_absolute_difference_in_changes_between_members_as_percent_of_their_mean_size": 40.0}}}]}